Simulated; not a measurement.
{"formula": "Pd9Ag2Sn", "space_group": "P4/mmm", "property": "plasma frequency and Fermi velocity", "method": {"name": "r²SCAN", "program": "The DFT code and BoltzTraP2 26.3.1", "known_error": "In our tests on 28 metals, its plasma frequencies missed the measured ones by 13% in the median and were mostly too high, most of all in the magnets Fe and FeSn, at 1.7 and 2.6 times the measured."}, "notes": ["The sums over the Fermi surface are at 300 K, without spin–orbit coupling. The plasma frequency is Drude's, unscreened. All electrons are taken to have one mean free path λ, which isn't calculated. Correlations that make electrons heavier are left out."], "caution": "Some of these results are doubtful; see the notes after them.", "values": {"plasma_frequency_eV": 3.98, "rms_fermi_velocity_1e5_m_per_s": 3.24, "resistivity_times_mean_free_path_1e-16_ohm_m2": 12.8, "lowest_plasma_frequency_eV": 3.65, "highest_plasma_frequency_eV": 4.13, "resistivity_times_mean_free_path_along_best_axis_1e-16_ohm_m2": 12.3, "resistivity_times_mean_free_path_along_worst_axis_1e-16_ohm_m2": 13.9}, "structure": {"cell": {"a": 4.015, "c": 11.627}, "sites": [["Pd", "1a", 0, 0, 0], ["Pd", "2e", 0, 0.5, 0.5], ["Pd", "2g", 0, 0, 0.3338], ["Pd", "4i", 0, 0.5, 0.1658], ["Ag", "2h", 0.5, 0.5, 0.3341], ["Sn", "1c", 0.5, 0.5, 0]], "relaxed_in": "r²SCAN", "starting_structure": "a calculated one from the Alexandria database"}, "ground_state": {"method": "r²SCAN", "program": "dft", "energy_above_hull_meV_per_atom": 25, "magnetic_order": "none"}, "notes_on_the_results": {"notes": ["The plasma frequency is 4.13 eV in the ab plane and 3.65 along c, with a root mean square of 3.98. On their own k-mesh, these sums have 0.90 states per eV and atom at the Fermi level.", "The resistivity times λ is 12.3 × 10⁻¹⁶ Ω m² in the ab plane and 13.9 along c, with a harmonic mean of 12.8.", "A check of the slopes at some points suggests that the interpolation makes the plasma frequency about 3% too low."]}, "run_times": {"this_property": ["r²SCAN single point with band energies (12 atoms, 256 k-points, bands at 50 k-points): 32 s on 4 vCPUs (Intel Xeon).", "r²SCAN single point with band energies, 36 runs (12 atoms, 256 k-points): from 14 s (bands at 115 k-points) to 53 s (bands at 737 k-points) on 16 vCPUs, summing to 17 min.", "BoltzTraP2, band interpolation and Boltzmann transport, 5 runs (12 atoms): from 7 s (9 bands, 50 irreducible k-points) to 30 s (10 bands, 1,734 irreducible k-points) on 4 vCPUs (AMD EPYC), summing to 63 s.", "BoltzTraP2, band interpolation and Boltzmann transport, 2 runs (12 atoms, 10 bands): 2.2 min (4,760 irreducible k-points) and 13 min (12,540 irreducible k-points) on 32 vCPUs (Intel Xeon).", "Together these used 13 vCPU-hours."]}}